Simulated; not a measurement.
{"formula": "ZrVI6", "space_group": "P-31m", "property": "relaxed structure and formation energy", "method": {"name": "r²SCAN+U+rVV10 (U = 1 eV on V)", "program": "our DFT code", "known_error": "On oxides and halides with a U in our tests, it missed measured formation enthalpies by 0.03 eV per atom and volumes by 2% on average. Its competing phases and elements may have used any of our builds. Put on one zero, their energies agreed within 0.13 meV per atom in nine of ten, but about one magnetic run in fifty ended in another state."}, "notes": ["A learned potential took the relaxation's first steps, and DFT finished it. No distortion of lower symmetry was looked for, except any that an order of spins or orbitals brings, so the crystal may be unstable against one.", "The values with spin–orbit coupling rest on a further run, with no atom moved and the spins started along c. All the others leave it out. In our tests on six compounds, our DFT code and VASP differed by 0.01 eV per atom on average in the coupling's effect on the formation energy.", "The hull is built from a list of measured and predicted phases of these elements, in the same method. Most of those were relaxed by a learned potential and then loosely by DFT, which in a few left the potential's cell as it was.", "The energies of the metals with a U, and of O₂, F₂ and Cl₂, each have a shift that is fitted to measured formation enthalpies.", "Our list of phases has no other structure of this formula, so none was compared.", "Its gap is called direct or indirect in the zone of the magnetic cell, which is twice as large as the crystal's primitive cell and folds its bands.", "In our tests on five chlorides and bromides, the gap in r²SCAN with a U was up to 1.5 eV too narrow.", "r²SCAN+U+rVV10 can choose the wrong magnetic order, or give one to a crystal that really has none."], "structure": {"cell": {"a": 7.186, "c": 6.756}, "sites": [["Zr", "1a", 0, 0, 0], ["V", "1b", 0, 0, 0.5], ["I", "6k", 0.32, 0, 0.2523]], "relaxed_in": "r²SCAN+U+rVV10 (U = 1 eV on V)", "before_relaxation": {"source": "a calculated one from the Open Quantum Materials Database", "space_group": "P-31m", "cell": {"a": 7.658, "c": 6.782}, "sites": [["Zr", "1a", 0, 0, 0], ["V", "1b", 0, 0, 0.5], ["I", "6k", 0.2997, 0, 0.2573]]}}, "values": {"formation_energy_eV_per_atom": -0.95, "energy_above_hull_meV_per_atom": 3, "band_gap_eV": 1.64, "gap_is_direct": false, "least_direct_gap_eV": 1.69, "density_g_per_cm3": 4.97, "volume_Å3_per_atom": 37.77, "magnetic_order": "antiferromagnetic", "kind_of_order_is_decided_in_this_method": true, "net_moment_μB_per_formula_unit": 0.0, "formation_energy_with_spin_orbit_eV_per_atom": -0.933, "band_gap_with_spin_orbit_eV": 1.57, "dimensions_of_bonding": 1, "is_polar": false, "nearest_neighbours_Å": {"V–I": 2.84, "Zr–I": 2.86}, "neighbours": {"Zr": "6 I at 2.86 Å and 2 V at 3.38 Å [ZrI₆ octahedron]", "V": "6 I at 2.84 Å and 2 Zr at 3.38 Å [VI₆ octahedron]", "I": "1 V at 2.84 Å and 1 Zr at 2.86 Å (V–I–Zr 73°)"}, "lowest_mixture_of_other_formulas": [{"formula": "ZrI4", "space_group": "P2/c", "share_of_atoms": 0.625, "formation_energy_eV_per_atom": -1.061, "structure_is_from": "the Materials Project"}, {"formula": "VI2", "space_group": "P-3m1", "share_of_atoms": 0.375, "formation_energy_eV_per_atom": -0.774, "structure_is_from": "the Materials Project"}], "energy_above_that_mixture_meV_per_atom": 3}, "notes_on_the_results": {"notes": ["Through its 6 I, Zr shares faces with 2 V. Through its 6 I, V shares faces with 2 Zr.", "The strongest bonds, judged by their lengths, form chains, and the shortest contact between those is I–I at 4.23 Å.", "The formation energy is relative to ω-Zr (not its usual form), V's fitted energy and solid I₂.", "Occupations of the d shells' natural orbitals, out of 1 for each spin, with U = 1 eV on V: V, majority 0.99 × 2, 0.87, 0.22 × 2 and minority 0.15 × 2, 0.05, 0.03 × 2."]}, "run_times": {"relaxation_and_ground_state": ["The learned potential PET-OMat, first guess at the structure, which DFT may not use (8 atoms): 11 s on 4 vCPUs (AMD EPYC).", "Our DFT code, r²SCAN+U+rVV10 single point, 6 runs (spin-polarised): from 12 s (8 atoms, 24 k-points, light settings) to 34 s (16 atoms, 12 k-points, light settings) on 4 vCPUs (Intel Xeon), summing to 2.2 min.", "Our DFT code, r²SCAN+U+rVV10 relaxation, 4 runs (spin-polarised): from 9 s (8 atoms, 4×4×4 k-mesh, 2 steps) to 57 s (16 atoms, 75 k-points, 3 steps) on 16 vCPUs, summing to 93 s.", "Our DFT code, r²SCAN+U+rVV10 single point (8 atoms, 3×3×3 k-mesh, light settings): 36 s on 4 vCPUs (Intel Xeon).", "Our DFT code, r²SCAN+U+rVV10 single point with band energies, 4 runs (16 atoms, spin-polarised): from 20 s (12 k-points, bands at 9 k-points) to 53 s (75 k-points, bands at 29 k-points) on 16 vCPUs, summing to 2.2 min.", "Our DFT code, r²SCAN+U+rVV10+SOC single point with band energies (16 atoms, 12 k-points, bands at 9 k-points): 82 s on 16 vCPUs (Intel Xeon).", "Together these used 94 vCPU-minutes."]}}